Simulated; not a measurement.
{"formula": "Y2BeAlBO7", "space_group": "P2_1", "property": "refractive index and optical absorption", "method": {"name": "r²SCAN by independent particles, moved to HSE06's gap, without excitons, local fields, phonons or spin–orbit coupling", "program": "dft", "known_error": "In our tests on 54 crystals with direct gaps over 1.2 eV, it missed the refractive index measured below the gap by 3% on average, while Abbe numbers were about a quarter too high, and absorption near the edge was often only half the measured."}, "notes": ["The onsets share the error of HSE06's gap. In our tests on 19 crystals other than halides to which it gave over 6 eV, HSE06 missed the measured gap, mostly an edge of absorption, by 0.65 eV on average, and was usually too narrow.", "The remaining notes are on the crystal's structure and ground state.", "The gap in r²SCAN is typically 20 to 30% too narrow, by our tests."], "structure": {"cell": {"a": 4.706, "b": 7.311, "c": 7.325, "beta": 90.02}, "sites": [["Y", "2a", 0.0008, 0, 0.0954], ["Y", "2a", 0.0129, 0.3263, 0.4234], ["Be", "2a", 0.4475, 0.5298, 0.6134], ["Al", "2a", 0.4984, 0.6624, 0.2443], ["B", "2a", 0.4321, 0.8019, 0.8856], ["O", "2a", 0.2178, 0.0251, 0.3861], ["O", "2a", 0.2621, 0.3071, 0.1043], ["O", "2a", 0.2821, 0.3387, 0.6818], ["O", "2a", 0.2837, 0.5847, 0.4205], ["O", "2a", 0.2859, 0.7421, 0.0628], ["O", "2a", 0.292, 0.9825, 0.8409], ["O", "2a", 0.3191, 0.6775, 0.7507]], "relaxed_in": "r²SCAN", "starting_structure": "a calculated one from the Materials Project"}, "values": {"refractive_index_at_long_wavelengths": 1.79, "electronic_permittivity": 3.2, "refractive_index_at_589_nm": 1.81, "refractive_index_at_589_nm_by_polarisation": {"at 3° from a": 1.79, "along b": 1.81, "nearly perpendicular to the ab plane": 1.82}, "birefringence_at_long_wavelengths": 0.021, "birefringence_at_589_nm": 0.023, "abbe_number": 64, "onset_of_direct_absorption_at_1_per_μm_eV": 6.94, "onset_above_band_gap_eV": 0.08, "onset_of_direct_absorption_at_10_per_μm_eV": 7.56, "direct_absorption_at_589_nm_per_μm": 0, "efficiency_of_an_ideal_solar_cell_0.5_μm_thick_by_direct_absorption_percent": 0.0}, "ground_state": {"method": "r²SCAN", "program": "dft", "energy_above_hull_meV_per_atom": 0, "magnetic_order": "none"}, "notes_on_the_results": {"notes": ["Every transition is moved up by 1.13 eV, which makes the least direct gap 6.92 eV, as in HSE06. The band gap in HSE06 is 6.85 eV, and without phonons nothing is absorbed between the two.", "The transition across r²SCAN's least direct gap, at Γ, is allowed: its Kane energy 2|p|²/m is 2.65 eV, as a mean over polarisations. That is summed over the 2 transitions within about 0.03 eV of the lowest.", "Some polarisation reaches 1 per μm at 6.92 eV, and at 7.46 eV all of them do, a spread of 0.54 eV. The first polarisation lies along b and the last along a, 90° apart.", "Up to 14 eV, the mean ε₂, smoothed by 0.1 eV, has a peak of 5.1 at 10.0 eV."]}, "run_times": {"this_property": ["HSE06 single point with band energies (24 atoms, 24 k-points, bands at 5 k-points): 36 s on 16 vCPUs (Intel Xeon).", "r²SCAN single point with independent-particle optics (24 atoms, 72 k-points, 36-point k-mesh for the optics, 156 bands, k·p interpolation between the k-points): 1.9 min on 4 vCPUs (AMD EPYC).", "r²SCAN single point with independent-particle optics (24 atoms, 72 k-points, 1 k-point for the optics, 64 empty bands): 26 s on 4 vCPUs (AMD EPYC).", "Together these used 19 vCPU-minutes."]}}